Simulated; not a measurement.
{"formula": "Sr2Mo0.75Ru0.25O4", "space_group": "I4/mmm", "property": "random alloy", "of": {"alloy": "Sr2Mo1-xRuxO4", "x": 0.25}, "method": {"name": "r²SCAN+U (U = 2.7 eV on Mo) on a special quasirandom cell of 112 atoms, at 0 K and without the entropy of mixing; the gap is HSE06's without spin–orbit coupling, from that cell's highest filled level to its lowest empty one", "program": "The DFT code, and icet 4.0 for the arrangement", "known_error": "In our one test on a magnet of a 4d or 5d metal HSE06's gap was about 2 eV wider than the measured one, and in 44 magnetic insulators of 3d metals it missed by 0.7 eV on average."}, "notes": ["The gap is that of one small arrangement, whose outermost levels may lie on a few atoms, so it can differ in a larger cell.", "In our tests two codes' mixing energies differed by up to 1.3 meV per atom, which here would be 0.05 eV in the interaction parameter.", "HSE06 can hold up the moments of an open d shell, and open a false gap in a compound that is really a metal, or make a real gap far too wide.", "r²SCAN+U can choose the wrong magnetic order for an end member, or give one to a crystal that really has none.", "Spin–orbit coupling is left out, though it is strong on Ru, and can change or remove the moments, and with them the order and any gap.", "The cell holds only 4 Ru atoms, so it is a rough stand-in for a random alloy.", "The distances are means over each shared site's 6 nearest atoms.", "The formation energy is relative to fcc Sr (ferromagnetic in r²SCAN, unlike the real metal; the moments lower that metal by about 8 meV per Sr atom), Mo's fitted energy, hcp Ru and O₂'s fitted energy."], "caution": "Some of these results are doubtful; see the notes after them.", "values": {"band_gap_eV": 0.86, "mixing_energy_meV_per_atom": -10.7, "interaction_parameter_eV_per_shared_site": -0.401, "formation_energy_eV_per_atom": -2.688, "net_spin_moment_μB_per_atom": null, "mean_sizes_of_spin_moments_in_atomic_spheres_μB": {"Mo": 0.89, "Ru": 0.63}, "density_g_per_cm3": 5.64, "volume_Å3_per_atom": 14.15, "volume_above_vegards_law_percent": 0.0, "mean_nearest_neighbour_distances_Å": {"Mo–O": 2.0, "Ru–O": 2.01}}, "structure": {"cell": {"a": 3.942, "c": 12.752}, "sites": [["Sr", "4e", 0, 0, 0.3528], [{"Mo": 0.75, "Ru": 0.25}, "2a", 0, 0, 0], ["O", "4c", 0, 0.5, 0], ["O", "4e", 0, 0, 0.1627]], "relaxed_in": "r²SCAN+U", "starting_structure": "one between the relaxed Sr2MoO4 and Sr2RuO4, both begun in the structure of Sr2MoO4, which is a calculated one from the Materials Project"}, "ground_state": {"method": "r²SCAN+U", "program": "dft", "energy_above_hull_meV_per_atom": 38}, "notes_on_the_results": {"notes": ["One of its two starts of the spins gave no result, and may have been far lower, so its energies are only upper limits.", "By a learned potential, Sr2MoO4 would distort in this structure and gain 9 meV per atom. Its energy and volume leave that out, while the alloy's cell was free to distort, so the mixing energy may be too low, and the departure from Vegard's law may be the distortion's.", "By a learned potential, Sr2RuO4 would distort in this structure and gain 5 meV per atom. Its energy and volume leave that out, while the alloy's cell was free to distort, so the mixing energy may be too low, and the departure from Vegard's law may be the distortion's.", "Among measured and predicted phases the hull is of Sr3MoO6 (P1), Sr4Mo3O10 (Pbca), SrO (Fm-3m) and Ru, and lies 49 meV per atom below the end members in this structure, from which the mixing energy is taken.", "The cell's spins were started in the antiferromagnetic order that was found for Sr2MoO4, with its ions' orbitals filled as in the end members. Another cell, which was started in Sr2RuO4's order, gave no result. No other start was tried, so a lower state may exist, and a real alloy's spins may be disordered. The mixing energy is taken from each end member's own lowest state, which for Sr2RuO4 is ferromagnetic.", "Sr2MoO4 has no spin on some or all of the sites of O, whose spins were started all parallel, which needn't be their own order.", "The structure is the supercell's average, in Sr2MoO4's symmetry, and the atoms lie up to 0.11 Å from its sites. A learned potential took the relaxation's first steps, and DFT finished it.", "The cell's net moment of 0.02 μB per atom doesn't count as a value, since it may depend on this one arrangement, and on how its spins were started."]}, "run_times": {"this_property": ["r²SCAN+U single point, 19 runs: from 5 s (7 atoms, 100 k-points, spin-polarised) to 19 s (7 atoms, 972 k-points, spin-polarised) on 4 vCPUs, summing to 3.2 min.", "r²SCAN+U single point, 3 runs (14 atoms, spin-polarised): from 7 s (144 k-points, light settings) to 24 s (480 k-points) on 16 vCPUs (AMD EPYC), summing to 41 s.", "r²SCAN+U search for the lowest filling of the orbitals, 3 runs (spin-polarised, light settings): from 5 s (7 atoms, 32 k-points) to 53 s (7 atoms, 36 k-points) on 4 vCPUs (AMD EPYC), summing to 67 s.", "r²SCAN+U relaxation, 5 runs (spin-polarised): from 9 s (7 atoms, 400 k-points, 6 steps) to 57 s (14 atoms, 480 k-points, 10 steps) on 16 vCPUs (AMD EPYC), summing to 2.0 min.", "r²SCAN+U single point, 2 runs (14 atoms, spin-polarised, light settings): 9 s (30 k-points) and 24 s (144 k-points) on 4 vCPUs.", "r²SCAN+U single point with band energies (14 atoms, 480 k-points, bands at 301 k-points, spin-polarised): 30 s on 16 vCPUs (AMD EPYC).", "The learned potential PET-MAD, first guess at the structure, which DFT may not use (14 atoms): 11 s on 4 vCPUs (Intel Xeon).", "r²SCAN single point, 2 runs (14 atoms): 15 s (144 k-points, light settings) and 18 s (60 k-points, spin-polarised) on 4 vCPUs (Intel Xeon).", "r²SCAN single point, 20 runs (spin-polarised): from 8 s (14 atoms, 144 k-points, light settings) to 3.2 min (56 atoms, 160 k-points) on 16 vCPUs, summing to 11 min.", "r²SCAN relaxation, 9 runs (spin-polarised): from 17 s (14 atoms, 225 k-points, 6 steps) to 2.3 min (56 atoms, 60 k-points, 5 steps) on 16 vCPUs, summing to 7.3 min.", "r²SCAN single point with band energies, 2 runs (7 atoms, 972 k-points, spin-polarised): 9 s (bands at 13 k-points) and 22 s (bands at 614 k-points) on 16 vCPUs.", "The learned potential PET-OMat, relaxations of the shaken end members, with the choice of their supercell (112 atoms): 4.8 min on 4 vCPUs (AMD EPYC).", "icet and the learned potential PET-OMat, search for a special quasirandom structure, and its relaxation to start DFT from (112 atoms): 2.4 min on 4 vCPUs (AMD EPYC).", "r²SCAN+U relaxation, unconverged, 2 runs (112 atoms, 48 k-points, spin-polarised): 33 min (6 steps) and 53 min (7 steps) on 32 vCPUs (Intel Xeon).", "r²SCAN+U relaxation (112 atoms, 48 k-points, spin-polarised, 5 steps): 12 min on 32 vCPUs (AMD EPYC).", "r²SCAN+U single point (112 atoms, 75 k-points, spin-polarised): 19 min on 32 vCPUs (Intel Xeon).", "r²SCAN+U relaxation, unconverged (112 atoms, 48 k-points, spin-polarised, 6 steps): 3.7 h on 32 vCPUs (Intel Xeon).", "r²SCAN+U relaxation, with its SCF unconverged, 2 runs (112 atoms, 48 k-points, spin-polarised): 1.7 to 2.0 h each on 32 vCPUs (Intel Xeon).", "r²SCAN+U relaxation, out of memory (112 atoms, 48 k-points, spin-polarised): 30 s on 32 vCPUs (Intel Xeon).", "r²SCAN+U single point with band energies, 3 runs (112 atoms, 75 k-points, spin-polarised): from 30 min (bands at 49 k-points) to 57 min (bands at 66 k-points) on 32 vCPUs (Intel Xeon), summing to 2.0 h.", "HSE06 single point with band energies, 2 runs (112 atoms, 4 k-points, bands at 3 k-points, spin-polarised): 15 to 27 min each on 32 vCPUs (Intel Xeon).", "PBEsol+U single point, 2 runs (112 atoms, 4 k-points, spin-polarised): 90 to 99 s each on 16 vCPUs (Intel Xeon).", "PBEsol+U search for the lowest filling of the orbitals (112 atoms, 4 k-points, spin-polarised, light settings): 25 min on 16 vCPUs (AMD EPYC).", "Together these used 400 vCPU-hours.", "Its runs, timed or not, include those on its pure end members."]}}